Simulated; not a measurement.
{"formula": "MnP2S8", "space_group": "P-1", "property": "magnetic ground state among collinear orders", "method": {"name": "r²SCAN+rVV10", "program": "dft", "known_error": "On insulators without a U in our tests, it told rightly whether a magnet has a net moment or is an antiferromagnet in 124 of 135, missed measured ordered moments by 0.4 μB on average, and gave an order to 9 of 22 that really have none. Its competing phases and elements may have used any of our builds. Put on one zero, their energies agreed within 0.13 meV per atom in nine of ten, but about one magnetic run in fifty ended in another state."}, "notes": ["The moments are spins alone, and a site's is that within a sphere whose radius is about 0.4 of its atom's shortest bond.", "A label such as S1 counts that element's sites, in the structure's order.", "Without a U, the gap in r²SCAN+rVV10 of a compound with moments on an open d shell can be several times too narrow."], "caution": "Some of these results are doubtful; see the notes after them.", "values": {"magnetic_order": "antiferromagnetic", "kind_of_order_is_decided_in_this_method": true, "net_moment_μB_per_formula_unit": 0.0, "site_moments_μB": {"Mn": [3.01, -3.01], "S1": [0.05, -0.05]}, "list_of_orders": [{"order": "the ground state's order (spins opposed in all of the Mn–Mn pairs at 5.63 Å, none at 6.02 Å and none at 7.24 Å)", "energy_meV_per_magnetic_atom": -6.9}, {"order": "spins opposed in all of the Mn–Mn pairs at 5.63 Å, none at 6.02 Å and all at 7.24 Å", "energy_meV_per_magnetic_atom": -6.5}, {"order": "spins opposed in all of the Mn–Mn pairs at 5.63 Å, all at 6.02 Å and all at 7.24 Å", "energy_meV_per_magnetic_atom": -5.6}, {"order": "spins opposed in all of the Mn–Mn pairs at 5.63 Å, all at 6.02 Å and none at 7.24 Å", "energy_meV_per_magnetic_atom": -4.7}, {"order": "parallel spins", "energy_meV_per_magnetic_atom": 0}]}, "structure": {"cell": {"a": 5.628, "b": 6.019, "c": 7.242, "alpha": 96.81, "beta": 91.58, "gamma": 95.76}, "sites": [["Mn", "1a", 0, 0, 0], ["P", "2i", 0.4368, 0.1882, 0.2319], ["S", "2i", 0.2035, 0.7962, 0.7539], ["S", "2i", 0.2331, 0.8913, 0.2405], ["S", "2i", 0.2807, 0.3138, 0.0144], ["S", "2i", 0.3652, 0.3627, 0.4913]], "relaxed_in": "r²SCAN+rVV10", "starting_structure": "a calculated one from the Alexandria database"}, "ground_state": {"method": "r²SCAN+rVV10", "program": "dft", "energy_above_hull_meV_per_atom": 61}, "notes_on_the_results": {"notes": ["By their coarse meshes of k-points, the list's energies can be several meV off.", "The crystal's relaxation began in space group C2/m with 11 atoms in the primitive cell, and didn't keep that symmetry.", "Spins are opposed in all of the Mn–Mn pairs at 5.63 Å and in none at 6.02 Å. The spins form alternating (100) layers, 5.6 Å apart.", "This is the lowest state found from 22 collinear starts. The list's distances and energies, per Mn, are from rougher runs with fewer k-points, on one structure close to the final one. With the two compared states relaxed and with the full k-points, this state lies 6.8 meV per Mn below parallel spins. The list leaves out further states.", "Parallel spins end 509 meV per Mn lower from a later start than from their first one, which may come from another structure, other moments or another filling of the orbitals."]}}